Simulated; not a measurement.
{"material": "amorphous Sc₀.₆Ti₀.₄O₁.₇ on SiGe", "family": "amorphous insulators on silicon, germanium and other cubic channels", "design": {"channel": "SiGe", "host": "Sc", "guest": "Ti", "share": 0.4, "nitrogen": 0}, "what": "one cell of amorphous Sc₀.₆Ti₀.₄O₁.₇", "formula": "Sc24Ti16O68", "method": "Quenched from the melt with the learned potential PET-MAD, which also gave the vibrations, and relaxed with its cell in r²SCAN (our DFT code). The gap with vibrations is from one snapshot, so its difference from the gap at rest is noisy. A gap is at Γ. It passes over one filled level for every 20 anions, and up to as many empty ones that are spread over fewer than ten atoms. The optical permittivity is from r²SCAN in VASP.", "check_against_measurements": {"summary": "This method failed its check, against internal photoemission from one group on 12 channels and photoemission from seven groups on silicon. Between channels, a change in the insulator's conduction edge over the channel's valence edge was 0.68 eV off (root mean square), where 0.5 was allowed and predicting no change gives 0.70. A change of insulator was 0.69 eV off for electrons, against 0.64, and 0.87 for holes, against 0.92. Without silica, both were about twice as far off as predicting no change. Against internal photoemission, the conduction edges of insulators other than silica lay 0.5 eV too low on silicon, on average, and 0.5 eV too high on germanium. Barriers for holes were 0.7 eV too high on average, and Al₂O₃'s and HfO₂'s on silicon 0.9 to 2.3 eV too high. Nine of the alloy channels weren't compared, SiGe among them. The channel's gap, which the barrier for electrons subtracts, is unchecked, as are the density, the permittivity and the bonds.", "properties": {}}, "caveats": ["By our own rule, a cell is partly crystallised if its cations' strongest Bragg peak is over half a perfect crystal's. Glassy ones have 0.15 to 0.4 of it, and some lie between.", "The hybrid's gaps of these glasses can miss those of real films by about 2 eV either way. Silica's is 9.9 eV against a measured 8.9 (Afanas'ev and Stesmans, 2000)."], "quench_ps": 14.1, "partly_crystallised": false, "density_g_cm3": 3.611, "optical_permittivity_zz": 4.497, "gap_ev": {"r2scan": 3.47, "hse06": 4.664, "dielectric_dependent_pbe0": 5.169, "dielectric_dependent_pbe0_with_vibrations": 5.056}, "cations": {"Sc": {"anions_around": 6.083, "median_bond_angstrom": 2.127}, "Ti": {"anions_around": 5.625, "median_bond_angstrom": 1.925}}, "largest_force_left_ev_angstrom": 0.041, "structure_from_learned_potential": {"lattice_angstrom": [[11.066, 0.0, 0.0], [0.0, 11.066, 0.0], [0.0, 0.0, 11.066]], "sites_fractional": [["Sc", 0.2421, 0.0356, 0.06], ["O", 0.8144, 0.8173, 0.7456], ["O", 0.2756, 0.3485, 0.4933], ["Sc", 0.9481, 0.7123, 0.8023], ["Ti", 0.3472, 0.1341, 0.8061], ["O", 0.0831, 0.3529, 0.9938], ["O", 0.0139, 0.315, 0.7205], ["Ti", 0.1706, 0.4583, 0.4012], ["O", 0.2216, 0.5144, 0.6995], ["O", 0.3409, 0.9267, 0.1683], ["O", 0.0651, 0.5775, 0.8632], ["O", 0.1638, 0.3583, 0.2778], ["O", 0.0643, 0.5904, 0.3446], ["O", 0.1774, 0.0751, 0.8847], ["Ti", 0.9413, 0.0103, 0.5561], ["Sc", 0.1629, 0.9218, 0.7972], ["Ti", 0.3367, 0.7593, 0.3724], ["O", 0.0387, 0.9206, 0.4407], ["Sc", 0.4217, 0.835, 0.7891], ["Sc", 0.3104, 0.2297, 0.3424], ["O", 0.0115, 0.8628, 0.9031], ["Sc", 0.2468, 0.5964, 0.9059], ["Sc", 0.9653, 0.5074, 0.0041], ["Ti", 0.4979, 0.2195, 0.0183], ["O", 0.6751, 0.7476, 0.5556], ["O", 0.0118, 0.6609, 0.1278], ["O", 0.5956, 0.8592, 0.7823], ["Ti", 0.8964, 0.5797, 0.2686], ["O", 0.7802, 0.0466, 0.696], ["O", 0.9004, 0.4505, 0.1689], ["O", 0.6675, 0.5223, 0.5734], ["O", 0.4411, 0.205, 0.658], ["Sc", 0.8207, 0.6363, 0.5466], ["Sc", 0.4231, 0.4915, 0.2284], ["O", 0.2175, 0.136, 0.2107], ["Ti", 0.3851, 0.8112, 0.0636], ["O", 0.8642, 0.5476, 0.7139], ["O", 0.0944, 0.9409, 0.1304], ["O", 0.2249, 0.7082, 0.505], ["Ti", 0.8063, 0.9018, 0.3276], ["Sc", 0.6976, 0.7692, 0.9062], ["O", 0.3492, 0.9244, 0.936], ["Sc", 0.357, 0.3771, 0.6685], ["Sc", 0.0694, 0.2297, 0.864], ["Ti", 0.5038, 0.5259, 0.9364], ["Ti", 0.5446, 0.626, 0.5258], ["O", 0.5059, 0.1434, 0.8711], ["Sc", 0.1903, 0.6417, 0.1872], ["O", 0.3298, 0.9146, 0.42], ["O", 0.7617, 0.9413, 0.9502], ["Ti", 0.9952, 0.827, 0.0735], ["Sc", 0.1833, 0.9819, 0.3223], ["Sc", 0.6835, 0.9635, 0.1138], ["O", 0.2716, 0.505, 0.0828], ["Sc", 0.1175, 0.2475, 0.5704], ["O", 0.5731, 0.815, 0.0643], ["O", 0.2349, 0.2475, 0.7406], ["O", 0.6885, 0.3238, 0.7386], ["O", 0.6336, 0.5774, 0.8471], ["O", 0.3261, 0.9919, 0.7102], ["O", 0.6679, 0.2431, 0.4822], ["O", 0.3988, 0.318, 0.1947], ["O", 0.8912, 0.7408, 0.3792], ["O", 0.5764, 0.362, 0.9911], ["O", 0.2241, 0.7361, 0.0319], ["O", 0.5473, 0.5516, 0.104], ["O", 0.8637, 0.8711, 0.1597], ["O", 0.9273, 0.1217, 0.8953], ["O", 0.5688, 0.003, 0.5872], ["O", 0.8405, 0.5106, 0.4118], ["Ti", 0.2995, 0.6505, 0.6362], ["O", 0.4959, 0.7381, 0.4025], ["O", 0.4603, 0.1397, 0.3843], ["Ti", 0.8724, 0.9905, 0.8318], ["Ti", 0.6833, 0.8955, 0.6391], ["O", 0.4427, 0.7383, 0.6346], ["O", 0.5539, 0.5308, 0.3647], ["O", 0.173, 0.7897, 0.3018], ["O", 0.8003, 0.9392, 0.4945], ["O", 0.8521, 0.6783, 0.9469], ["O", 0.8133, 0.4255, 0.9454], ["O", 0.3263, 0.2035, 0.9908], ["O", 0.5771, 0.1165, 0.1219], ["O", 0.0577, 0.4169, 0.5177], ["O", 0.7648, 0.0545, 0.2714], ["O", 0.0029, 0.6859, 0.5904], ["Sc", 0.6339, 0.1772, 0.6464], ["Sc", 0.688, 0.4128, 0.4219], ["O", 0.4195, 0.5279, 0.5845], ["O", 0.3863, 0.4528, 0.8518], ["O", 0.6714, 0.3363, 0.2513], ["O", 0.6618, 0.8553, 0.2828], ["Sc", 0.2258, 0.3259, 0.1042], ["O", 0.0197, 0.9743, 0.6996], ["Sc", 0.5856, 0.6991, 0.2327], ["Sc", 0.0391, 0.4852, 0.6846], ["Ti", 0.7458, 0.457, 0.7976], ["Sc", 0.7124, 0.4428, 0.1142], ["O", 0.7466, 0.6153, 0.2041], ["O", 0.4248, 0.6806, 0.9197], ["O", 0.391, 0.7011, 0.2042], ["O", 0.2936, 0.5624, 0.3402], ["Sc", 0.3952, 0.0498, 0.5296], ["O", 0.2221, 0.1173, 0.465], ["O", 0.9707, 0.1563, 0.5138], ["Ti", 0.0538, 0.7442, 0.4375], ["Sc", 0.6262, 0.1701, 0.3117], ["O", 0.2429, 0.749, 0.7679]]}, "structure_after_r2scan": {"lattice_angstrom": [[11.178, 0.174, 0.138], [0.174, 11.146, -0.01], [0.138, -0.01, 10.828]], "sites_fractional": [["Sc", 0.255, 0.0417, 0.0613], ["O", 0.8146, 0.8159, 0.7451], ["O", 0.2781, 0.3486, 0.4904], ["Sc", 0.9512, 0.7135, 0.802], ["Ti", 0.3466, 0.1416, 0.8001], ["O", 0.085, 0.3536, 0.9942], ["O", 0.0109, 0.3136, 0.7256], ["Ti", 0.171, 0.4579, 0.4038], ["O", 0.2186, 0.5171, 0.688], ["O", 0.3437, 0.9231, 0.1763], ["O", 0.0673, 0.577, 0.8614], ["O", 0.1656, 0.3651, 0.2738], ["O", 0.0649, 0.5906, 0.3502], ["O", 0.177, 0.0795, 0.8899], ["Ti", 0.936, 0.0116, 0.5628], ["Sc", 0.1629, 0.9251, 0.8043], ["Ti", 0.3313, 0.7643, 0.3641], ["O", 0.0376, 0.9203, 0.4456], ["Sc", 0.4212, 0.8345, 0.7871], ["Sc", 0.3149, 0.2304, 0.3398], ["O", 0.0121, 0.8594, 0.9118], ["Sc", 0.2443, 0.5995, 0.9057], ["Sc", 0.9624, 0.5084, 0.0016], ["Ti", 0.4999, 0.2243, 0.0112], ["O", 0.6726, 0.7523, 0.5506], ["O", 0.013, 0.6461, 0.1283], ["O", 0.5933, 0.8542, 0.7831], ["Ti", 0.8971, 0.5778, 0.2653], ["O", 0.7788, 0.0447, 0.7028], ["O", 0.8981, 0.4455, 0.1693], ["O", 0.6662, 0.5287, 0.5766], ["O", 0.4371, 0.2076, 0.6531], ["Sc", 0.8193, 0.6371, 0.5474], ["Sc", 0.4289, 0.4905, 0.2317], ["O", 0.2242, 0.1429, 0.2114], ["Ti", 0.3858, 0.8077, 0.066], ["O", 0.8643, 0.5443, 0.711], ["O", 0.1093, 0.9592, 0.132], ["O", 0.2234, 0.7168, 0.5034], ["Ti", 0.8122, 0.8984, 0.3218], ["Sc", 0.7002, 0.7649, 0.9046], ["O", 0.3416, 0.9177, 0.9376], ["Sc", 0.3545, 0.3815, 0.6623], ["Sc", 0.0598, 0.2265, 0.8715], ["Ti", 0.5013, 0.5259, 0.934], ["Ti", 0.5434, 0.6306, 0.5237], ["O", 0.5111, 0.1464, 0.8601], ["Sc", 0.1871, 0.6303, 0.1919], ["O", 0.321, 0.916, 0.4223], ["O", 0.7607, 0.932, 0.9603], ["Ti", 0.0356, 0.8273, 0.0831], ["Sc", 0.1794, 0.9882, 0.3246], ["Sc", 0.6663, 0.964, 0.1162], ["O", 0.2754, 0.5063, 0.0757], ["Sc", 0.1162, 0.2443, 0.5715], ["O", 0.5639, 0.813, 0.0627], ["O", 0.2324, 0.2514, 0.7391], ["O", 0.6886, 0.3257, 0.7343], ["O", 0.6307, 0.578, 0.8463], ["O", 0.3274, 0.9948, 0.7111], ["O", 0.6623, 0.2435, 0.4854], ["O", 0.4022, 0.3199, 0.1897], ["O", 0.8897, 0.7381, 0.3874], ["O", 0.5757, 0.3642, 0.9847], ["O", 0.2066, 0.7415, 0.0395], ["O", 0.5505, 0.5511, 0.1033], ["O", 0.9029, 0.8638, 0.1774], ["O", 0.9196, 0.1192, 0.906], ["O", 0.5691, 0.0044, 0.5897], ["O", 0.8414, 0.5089, 0.4132], ["Ti", 0.2972, 0.6527, 0.6328], ["O", 0.4896, 0.7424, 0.3964], ["O", 0.4621, 0.1362, 0.3808], ["Ti", 0.8709, 0.9894, 0.8409], ["Ti", 0.6848, 0.8956, 0.6385], ["O", 0.4399, 0.7376, 0.6329], ["O", 0.5583, 0.534, 0.3641], ["O", 0.1665, 0.7895, 0.2951], ["O", 0.8015, 0.9426, 0.4932], ["O", 0.8474, 0.6643, 0.9391], ["O", 0.8146, 0.4208, 0.9421], ["O", 0.3317, 0.2066, 0.9833], ["O", 0.5703, 0.1199, 0.119], ["O", 0.0571, 0.4102, 0.5182], ["O", 0.7565, 0.0483, 0.2616], ["O", 0.0029, 0.6843, 0.5957], ["Sc", 0.6277, 0.1764, 0.6564], ["Sc", 0.6913, 0.4126, 0.4267], ["O", 0.4205, 0.5306, 0.5799], ["O", 0.386, 0.4584, 0.8438], ["O", 0.671, 0.3374, 0.2526], ["O", 0.674, 0.8452, 0.2697], ["Sc", 0.2292, 0.3304, 0.0991], ["O", 0.0164, 0.9744, 0.7085], ["Sc", 0.5864, 0.6965, 0.2296], ["Sc", 0.0379, 0.4823, 0.6873], ["Ti", 0.7455, 0.4564, 0.7948], ["Sc", 0.7149, 0.4419, 0.1125], ["O", 0.7476, 0.6124, 0.2014], ["O", 0.4169, 0.6806, 0.9232], ["O", 0.387, 0.6938, 0.1992], ["O", 0.2935, 0.5601, 0.3421], ["Sc", 0.3971, 0.0459, 0.5269], ["O", 0.2238, 0.1201, 0.4649], ["O", 0.972, 0.1537, 0.518], ["Ti", 0.0503, 0.7448, 0.4401], ["Sc", 0.6272, 0.1735, 0.3137], ["O", 0.2408, 0.7508, 0.7689]]}, "run_times": ["r²SCAN and HSE06 on the channel's crystal in our DFT code (8 atoms): 40 s on 16 vCPUs (AMD EPYC).", "melt, quench and vibrations of the glass with PET-MAD, 6 runs (108 atoms): 1,281 to 2,616 s each on 4 vCPUs (AMD EPYC, Intel Xeon).", "r²SCAN relaxation of the glass in our DFT code, 6 runs (108 atoms): 129 to 663 s each on 16 vCPUs (AMD EPYC, Intel Xeon).", "levels of the glass in our DFT code, once with HSE06 and twice with dielectric-dependent PBE0, 6 runs (108 atoms): 391 to 522 s each on 16 vCPUs (AMD EPYC, Intel Xeon).", "melt and quench of the insulator on the channel with PET-MAD, 10 runs (231 atoms): 591 to 1,131 s each on 16 vCPUs (AMD EPYC, Intel Xeon).", "r²SCAN relaxation of the stack in our DFT code, 10 runs (231 atoms): 208 to 783 s each on 16 vCPUs (AMD EPYC, Intel Xeon)."]}